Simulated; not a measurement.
{"fragment": "IrO(MeCp)", "formula": "IrC6H7O", "abbreviations": {"MeCp": "methylcyclopentadienyl, C6H7"}, "face": "Ir(111)", "about": "Part of a network of reactions for the thermal atomic layer deposition of Ir on itself. The slab was cut from the crystal at rev-vdW-DF2's lattice (a = 3.859 Å), and is 11.1 Å thick, with its lowest 67% of atoms held. In rev-vdW-DF2's tests of this slab with Cl, CO and an adatom, a finer k-mesh than the energies' moved an energy of adsorption by up to 0.02 eV (1.0%), a wider cell (where the site was the same) by 0.05 eV (2.3%), and more held layers by 0.06 eV (2.9%), where the percentages are of those energies' mean size.", "method": "Plane-wave PAW DFT. rev-vdW-DF2 made the structures and vibrations, from starts that learned potentials proposed, and r²SCAN+rVV10, optB88-vdW and RPBE are single points on those structures. optB88-vdW is close kin to rev-vdW-DF2, so their agreement shows little, and RPBE has no dispersion, so it binds large fragments too weakly. A star marks what is adsorbed. Each fragment is alone in its cell on a clean face, where a film that grows is crowded and rough. Energies are electronic, with no zero-point energy unless they say so. The slab is Ir96, with its lowest 64 atoms held, in a cell of 1.03 nm² by 30 Å, with a dipole correction. Its k-mesh is 2×2 shifted for structures and 3×3 shifted for energies, which are extrapolated from a Gaussian smearing of 0.2 eV. Each energy had a search for lower electronic states. rev-vdW-DF2's also tested for a magnet, and the other methods have spin only where it found one. Free molecules and solids were relaxed in rev-vdW-DF2 too, in cells and meshes of their own, and each method has one cutoff for them and the slab. Atoms count as bonded within 1.22 times the sum of their covalent radii plus 0.1 Å, and hollows of different stacking aren't told apart. Wavenumbers are with the slab held still, so by the reduced mass the stretch of a bond to one of its atoms is too low, by up to about half where that atom is much the lighter.", "search": "The learned potential PET-MAD relaxed 64 starts, which were made by docking it at random sites. It then tried 32 changes to the lowest. Another learned potential relaxed 96 more starts. DFT relaxed 6 of the proposed structures. Its state came from none of those searches' starts, but from a second search or a saddle's descent.", "known_errors": ["Against 9 binding energies of H, O and small molecules on Ru, Rh and Ir, derived from measurements, the mean absolute error was 0.33 eV (29% of the mean size) in rev-vdW-DF2, 0.49 (43%) in r²SCAN+rVV10, 0.33 (29%) in optB88-vdW and 0.29 (25%) in RPBE. In rev-vdW-DF2, all of them were too strong. RPBE's error is mostly that of NH₃ and two alkanes, which it binds too weakly or not at all. In rev-vdW-DF2, 7 differences between them of over 0.2 eV (0.61 on average) were 25% off, and 100% had the right sign. So rev-vdW-DF2 missed our pass mark (0.2 eV and 25%, with differences under 50% off and 85% right in sign). Trends between faces are barely tested. No measured case had a halogen, a precursor or a large ligand, or was on Mo or a compound.", "In all 26 whole reactions that were checked against tabulated enthalpies (of metal halides, carbonyls and RuO₄), all four methods put the way from the gaseous precursor to the film too far uphill, by a mean 1.6 to 1.9 eV a molecule (47% to 57% of the mean size). Their spread doesn't show this error, and how it's shared among the steps is unknown.", "A random 75 early fragments were searched again, about three times as hard and from another seed. In rev-vdW-DF2 that found a state over 0.1 eV lower (3% of a mean formation energy) in 6 of them, by at most 0.8 eV. The larger ones among them had had about 50 to 65 starts on PET-MAD, where later ones have 112."], "formation_energy_eV": {"reaction": "Ir(solid) + 6 CH4(g) + H2O(g) → IrO(MeCp)* + 9.5 H2(g)", "rev-vdW-DF2": 5.94, "r²SCAN+rVV10": 6.54, "optB88-vdW": 5.93, "RPBE": 8.32, "range": "2.39 eV, 36% of their mean size (0.61 eV without RPBE)", "signs": "agree"}, "in_rev-vdW-DF2": {"bonded": "Ir to 3 Ir; C to 1 Ir (×4)", "bonds_to_the_slab_Å": {"Ir1–Ir(s)": [2.47, 2.49, 2.98], "C6–Ir(s)": [2.13], "C7–Ir(s)": [2.15], "C11–Ir(s)": [2.18], "C13–Ir(s)": [2.22]}, "own_bonds_Å": {"C2–C6": 1.52, "C6–C7": 1.52, "Ir1–C9": 2.08, "C7–C9": 1.51, "C9–C11": 1.51, "C6–C13": 1.5, "C11–C13": 1.44, "Ir1–O15": 1.73}, "bader_charge_e": -0.14, "bader_charges_e": {"Ir1": 0.66, "C2": 0.03, "C6": -0.06, "C7": -0.09, "C9": -0.1, "C11": -0.08, "C13": -0.1, "O15": -0.66}, "work_function_eV": {"clean": 5.75, "with_it": 5.06}, "d_band_centre_of_the_bonded_atoms_when_clean_eV": -2.13, "largest_move_of_a_slab_atom_Å": 0.21, "wavenumbers_cm-1": "59 80 118 134 151 157 175 212 252 265 316 345 386 466 580 609 688 743 823 854 881 890 916 944 956 982 1001 1023 1033 1090 1161 1183 1205 1291 1310 1348 1418 1423 2859 2900 2975 3005 3012 3015 3079", "poses_and_their_eV_above_it_on_the_structures_mesh": [["Ir to 3 Ir; C to 1 Ir (×4)", 0.0], ["Ir to 3 Ir; O to 2 Ir", 0.25], ["Ir to 3 Ir; O to 1 Ir", 0.33], ["Ir to 4 Ir; C to 1 Ir (×2); O to 1 Ir", 0.58]], "structure_Å": "Ir1 0.00 0.00 2.04; C2 -1.14 5.21 3.09; H3 -1.17 4.82 4.13; H4 -0.18 5.72 2.95; H5 -1.94 5.95 2.98; C6 -1.31 4.07 2.11; C7 -0.28 2.95 2.17; H8 0.67 3.21 2.65; C9 -0.97 1.72 2.71; H10 -0.86 1.58 3.81; C11 -2.42 1.93 2.34; H12 -3.20 1.28 2.76; C13 -2.62 3.34 2.14; H14 -3.53 3.87 2.44; O15 0.14 -1.09 3.38; Ir(s) -1.40 -0.13 0.02; Ir(s) 1.49 -0.10 0.05; Ir(s) 0.10 2.30 0.15; Ir(s) -1.29 4.66 0.06; Ir(s) -2.72 2.27 0.21"}, "notes_on_the_results": {"doubts": ["It has a ring that lies on the slab, and holds its Ir by only one carbon, so it's well on the way to splitting."]}, "run_times": ["a search for a fragment's poses with the learned potential PET-MAD (111 atoms): 353 s on 16 vCPUs (AMD EPYC).", "relaxations with a learned potential, and not DFT (111 atoms): 16 s on one shared H100.", "rev-vdW-DF2 relaxation of a slab, 7 runs (96 to 111 atoms): 58 to 591 s each on 16 vCPUs (AMD EPYC, Intel Xeon).", "rev-vdW-DF2 single point on a slab, with a search for lower electronic states, 3 runs (96 to 111 atoms): 37 to 766 s each on 16 vCPUs (AMD EPYC, Intel Xeon).", "r²SCAN+rVV10 single point on a slab, with a search for lower electronic states, 2 runs (96 to 111 atoms): 276 to 751 s each on 16 vCPUs (AMD EPYC, Intel Xeon).", "optB88-vdW single point on a slab, with a search for lower electronic states, 2 runs (96 to 111 atoms): 70 to 96 s each on 16 vCPUs (AMD EPYC).", "RPBE single point on a slab, with a search for lower electronic states, 2 runs (96 to 111 atoms): 52 to 81 s each on 16 vCPUs (AMD EPYC).", "rev-vdW-DF2 force constants of an adsorbate by finite differences in the DFT code, 3 runs (111 atoms): 1,076 to 2,041 s each on 16 vCPUs (AMD EPYC, Intel Xeon)."]}